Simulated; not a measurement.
{"step": "N2H4* → NH2NH* + H*", "covered_by": "CO*, 14 in the cell, or 12.5 a nm²", "face": "Mo(110)", "about": "Part of a network of reactions for the thermal atomic layer deposition of Mo on itself. The slab was cut from the crystal at rev-vdW-DF2's lattice (a = 3.149 Å), and is 6.7 Å thick, with its lowest 50% of atoms held. In rev-vdW-DF2's tests of this slab with Cl, CO and an adatom, a finer k-mesh than the energies' moved an energy of adsorption by up to 0.03 eV (1.5%), a wider cell (where the site was the same) by 0.02 eV (0.8%), and more held layers by 0.02 eV (0.9%), where the percentages are of those energies' mean size. ", "method": "Plane-wave PAW DFT in our DFT code. rev-vdW-DF2 made the structures and vibrations, from starts that learned potentials proposed, and r²SCAN+rVV10, optB88-vdW and RPBE are single points on those structures. optB88-vdW is close kin to rev-vdW-DF2, so their agreement shows little. RPBE has no dispersion, so it binds large fragments too weakly, to the slab and to each other. A star marks what is adsorbed. Energies are electronic, with no zero-point energy unless they say so. PET-MAD ran with D3 dispersion. The slab is Mo64, with its lowest 32 atoms held, in a cell of 1.12 nm² by 22.5 Å, with a dipole correction. Its k-mesh is 2×2 shifted for structures and 3×3 for energies, which are extrapolated from a Gaussian smearing of 0.2 eV. Each energy had a search for lower electronic states. rev-vdW-DF2's also tested for a magnet, and the other methods have spin only where it found one. In a bond or a structure the slab's atoms are marked (s) and the layer's (l), and z is from the slab's highest atom under the layer alone. Atoms count as bonded within 1.22 times the sum of their covalent radii plus 0.1 Å, and hollows of different stacking aren't told apart. Wavenumbers are with the slab held still, so by the reduced mass the stretch of a bond to one of its atoms is too low, by up to about half where that atom is much the lighter. The layer is held still too, so the stretch of a heavy atom's bond to one of its light atoms can be several times too low. The layer's copies are spectators, and whatever the equation names is added to them. Every structure has that same count, which stay whole on the slab but are arranged anew, and its energy is taken against the layer alone, as its own search arranged it, which needn't be the lowest way. What is added can squeeze the spectators into the rest of a small cell, which can cost more than on a wide face at this coverage. Only a metal atom that is added, bare or in a complex, may bond to spectators, and not if one of its ligands is their like. Any other bond to one counts as another species, and so as another step. Whether such a layer would form, or last at a process's temperature, isn't tested here. Each reactant and product is at its lowest found, in a cell of its own with the whole layer.", "the_layer_alone_in_rev-vdW-DF2": {"copies_by_their_bonds": {"C to 1 Mo": 6, "C to 2 Mo": 4, "C to 3 Mo": 4}}, "search": "The learned potential PET-MAD began 18 scans and 40 guesses with the bonds half made, tried tops in 112 further arrangements of the spectators, and refined the lowest. DFT tried 2 of its lowest paths, and a lower one may exist. Moves between sites, of the spectators too, are taken to be faster than the step.", "known_errors": ["Against 15 barriers of small molecules on Ru, Rh, Ir and NiAl, derived from measurements (three are those of functionals that match molecular beams, one of them RPBE), the mean absolute error was 0.41 eV (46% of the mean size) in rev-vdW-DF2, 0.50 (55%) in r²SCAN+rVV10, 0.35 (39%) in optB88-vdW and 0.16 (18%) in RPBE. On average rev-vdW-DF2 put the 7 from the gas 0.56 eV (77%) too low, the 5 splittings on the surface 0.29 eV (31%) too low and the 3 recombinations 0.28 eV (22%) too high. In rev-vdW-DF2, 29 differences between them of over 0.2 eV (0.87 on average) were 58% off, and 86% had the right sign. So rev-vdW-DF2 missed our pass mark (0.2 eV and 25%, with differences under 50% off and 85% right in sign). RPBE met it. Trends between faces are barely tested. No measured case had a halogen, a precursor or a large ligand, or was on Mo or a silicide.", "That check is of clean faces. Among spectators only two values were checked, water's binding among O on Ru and CO's barrier to burning among O on Rh (with 0.44 of a layer, against the measured 0.5), and the mean absolute error was 0.18 eV (20% of the mean size) in rev-vdW-DF2, 0.33 (37%) in r²SCAN+rVV10, 0.18 (21%) in optB88-vdW and 0.27 (30%) in RPBE. These are too few for a pass.", "A lower arrangement may exist. A fragment that is no step's reactant has seldom had such a start.", "Of 161 random states and tops on covered faces, a search twice as long from another seed found one lower by over 0.1 eV for 29 (18%), by 1.12 eV at most, and only a higher one for 25. It found one for 1 of the 2 that had none.", "In 14 random cases with no spin in the narrower cells, VASP's r²SCAN+rVV10 gave the saddles' heights over their two ends within 0.008 eV of this program's on average (1.0% of their mean size), and 0.04 eV at worst."], "outcome": "The top is a saddle that was converged on DFT's forces, with a negative curvature along its mode. DFT relaxations from its two sides gave the structures before and after it. Those could stop at 0.05 eV/Å, so either may be a shelf and no true minimum.", "top_above_the_reactants_eV": {"covered": {"rev-vdW-DF2": 1.27, "r²SCAN+rVV10": 1.35, "optB88-vdW": 1.36, "RPBE": 1.33, "range": "0.09 eV, 7% of their mean size (0.09 eV without RPBE)"}, "clean": {"rev-vdW-DF2": 0.58, "r²SCAN+rVV10": 0.59, "optB88-vdW": 0.63, "RPBE": 0.69}}, "top_above_the_free_molecule_eV": {"covered": {"rev-vdW-DF2": -0.38, "r²SCAN+rVV10": -0.79, "optB88-vdW": -0.09, "RPBE": 1.54, "range": "2.33 eV, 333% of their mean size (0.70 eV without RPBE)", "signs": "differ, but only by RPBE's"}, "clean": {"rev-vdW-DF2": -1.15, "r²SCAN+rVV10": -1.29, "optB88-vdW": -1.09, "RPBE": -0.22}}, "top_above_the_products_eV": {"covered": {"rev-vdW-DF2": 1.93, "r²SCAN+rVV10": 2.25, "optB88-vdW": 1.83, "RPBE": 1.67, "range": "0.58 eV, 30% of their mean size (0.42 eV without RPBE)"}, "clean": {"rev-vdW-DF2": 1.83, "r²SCAN+rVV10": 1.93, "optB88-vdW": 1.87, "RPBE": 1.81}}, "reaction_energy_eV": {"covered": {"rev-vdW-DF2": -0.66, "r²SCAN+rVV10": -0.9, "optB88-vdW": -0.47, "RPBE": -0.34, "range": "0.56 eV, 95% of their mean size (0.43 eV without RPBE)", "signs": "agree"}, "clean": {"rev-vdW-DF2": -1.25, "r²SCAN+rVV10": -1.34, "optB88-vdW": -1.24, "RPBE": -1.12}}, "rise_of_the_top_from_the_clean_face_eV": {"rev-vdW-DF2": 0.77, "r²SCAN+rVV10": 0.5, "optB88-vdW": 1.0, "RPBE": 1.76, "range": "1.26 eV, 125% of their mean size (0.50 eV without RPBE)", "signs": "agree"}, "rates": {"about": "By transition-state theory, at kT/h over the highest in free energy of the top and the two sides, with no tunnelling, diffusion or count of equivalent paths. Where two fragments meet, a constant is per site, and is to be multiplied by both coverages. The adsorbate's atoms vibrate harmonically on a rigid slab, with imaginary modes and those under 50 cm⁻¹ raised to that, which understates the entropy of what is loosely bound. They leave out the layer's own vibrations and the entropy of its arrangements.", "°C": [200, 300, 400], "forward": {"rev-vdW-DF2_zero_point_change_to_the_top_eV": -0.19, "rev-vdW-DF2_prefactor_over_the_top_at_300_°C_per_s": "7.9e+12", "log10_rate_constant_per_s": {"rev-vdW-DF2": [1.3, 3.4, 4.9], "r²SCAN+rVV10": [0.5, 2.7, 4.3], "optB88-vdW": [0.3, 2.6, 4.2], "RPBE": [0.6, 2.8, 4.4], "range": [1.0, 0.8, 0.7], "range_without_RPBE": [1.0, 0.8, 0.7]}}, "backward": {"rev-vdW-DF2_zero_point_change_to_the_top_eV": -0.04, "rev-vdW-DF2_prefactor_over_the_top_at_300_°C_per_s": "1.5e+13", "log10_rate_constant_per_s": {"rev-vdW-DF2": [-7.0, -3.4, -0.9], "r²SCAN+rVV10": [-10.4, -6.2, -3.3], "optB88-vdW": [-6.0, -2.6, -0.2], "RPBE": [-4.2, -1.1, 1.0], "range": [6.2, 5.1, 4.3], "range_without_RPBE": [4.4, 3.6, 3.1]}}, "from_the_gas": {"about": "Of an ideal gas that is trapped at every collision, and then either leaves or takes this step, on 15 sites a nm². It assumes a free way to where the path begins, which may be a ready hole in the layer, so the real chance may be orders of magnitude lower.", "collisions_per_site_and_s_at_10_Pa": [14000.0, 13000.0, 12000.0], "log10_chance_per_collision_if_the_way_in_is_free": {"rev-vdW-DF2": [-0.7, -1.3, -1.8], "r²SCAN+rVV10": [0.0, 0.0, 0.0], "optB88-vdW": [-3.7, -3.9, -4.0], "RPBE": [-21.1, -18.2, -16.2], "range": [21.1, 18.2, 16.2], "range_without_RPBE": [3.7, 3.9, 4.0]}}}, "in_rev-vdW-DF2": {"apart": {"N2H4*": "N to 1 Mo (×2)", "H*": "H to 3 Mo", "NH2NH*": "N to 2 Mo; N to 1 Mo"}, "along_the_path": {"before": {"eV_against_the_top_on_the_structures_mesh": -1.27, "parting_N4–H6_Å": 1.03, "bonded": "N to 1 Mo (×2)"}, "top": {"eV_against_the_top_on_the_structures_mesh": 0.0, "parting_N4–H6_Å": 1.31, "bonded": "N to 1 Mo; N to 2 Mo; H to 1 Mo"}, "after": {"eV_against_the_top_on_the_structures_mesh": -1.16, "parting_N4–H6_Å": 2.11, "bonded": "N to 1 Mo; N to 2 Mo; H to 3 Mo"}}, "at_the_top": {"bonds_to_the_slab_Å": {"N1–Mo(s)": [2.3], "N4–Mo(s)": [2.26, 2.39], "H6–Mo(s)": [1.82]}, "own_bonds_Å": {"N1–H2": 1.03, "N1–H3": 1.03, "N1–N4": 1.46, "N4–H5": 1.04, "N4–H6": 1.31}, "bader_charge_e": -0.11, "bader_charges_e": {"N1": -0.74, "H2": 0.45, "H3": 0.41, "N4": -0.76, "H5": 0.43, "H6": 0.1}, "work_function_eV": {"the_layer_alone": 6.69, "with_it": 6.51}, "wavenumbers_cm-1": "1245i 240 297 336 352 470 687 786 916 1050 1157 1225 1353 1587 1765 3207 3246 3314", "to_the_nearest_spectators_Å": ["H2–O(l) 1.95", "H6–C(l) 1.97", "H2–O(l) 2.07"], "structure_Å": "N1 0.00 0.00 2.10; H2 0.35 -0.80 2.64; H3 -0.61 0.56 2.71; N4 1.16 0.78 1.68; H5 1.70 1.09 2.50; H6 0.28 1.64 1.24; Mo(s) -0.58 -0.25 -0.11; Mo(s) 2.18 -0.20 -0.09; Mo(s) 1.26 2.38 -0.09; O(l) 2.02 -1.81 2.70; C(l) 0.50 3.56 1.60; O(l) -0.61 -2.62 2.85"}}, "notes": ["In RPBE the reactant lies above the free molecule at this structure, so barriers and rates from that state mean little there."], "doubts": ["The barrier to getting through the layer from the gas has no estimate here, and may be what limits this step."], "run_times": ["a search for a fragment's layers with the learned potential PET-MAD (104 atoms): 2,762 s on 16 vCPUs (AMD EPYC).", "anneals by molecular dynamics, and relaxations with a learned potential, and not DFT (92 atoms): 118 s on one shared H100.", "relaxations with a learned potential, and not DFT (92 atoms): 1 s on one shared H100.", "rev-vdW-DF2 relaxation of a slab in our DFT code, 4 runs (92 atoms): 68 to 89 s each on 16 vCPUs (AMD EPYC).", "rev-vdW-DF2 single point on a slab in our DFT code, with a search for lower electronic states, 3 runs (92 to 98 atoms): 21 to 340 s each on 16 vCPUs (AMD EPYC).", "a search for a fragment's poses with the learned potential PET-MAD (70 atoms): 176 s on 16 vCPUs (AMD EPYC).", "a search for a step's saddles with the learned potential PET-MAD, 2 runs (70 to 98 atoms): 1,137 to 1,143 s each on 16 vCPUs (AMD EPYC, Intel Xeon).", "a search for a fragment's poses among spectators with the learned potential PET-MAD (98 atoms): 466 s on 16 vCPUs (AMD EPYC).", "rev-vdW-DF2 search for a saddle and its ends in our DFT code, with the learned potential PET-MAD choosing the steps (98 atoms): 970 s on 16 vCPUs (AMD EPYC).", "r²SCAN+rVV10 single point on a slab in our DFT code, with a search for lower electronic states, 2 runs (92 to 98 atoms): 139 to 320 s each on 16 vCPUs (AMD EPYC, Intel Xeon).", "optB88-vdW single point on a slab in our DFT code, with a search for lower electronic states, 2 runs (92 to 98 atoms): 37 to 184 s each on 16 vCPUs (AMD EPYC, Intel Xeon).", "RPBE single point on a slab in our DFT code, with a search for lower electronic states, 2 runs (92 to 98 atoms): 37 to 61 s each on 16 vCPUs (AMD EPYC, Intel Xeon).", "rev-vdW-DF2 force constants of an adsorbate by finite differences in our DFT code (98 atoms): 938 s on 16 vCPUs (Intel Xeon)."]}